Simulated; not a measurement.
{"formula": "CoIr2", "space_group": "Pnma", "property": "Bader charges", "method": {"name": "r²SCAN, with Bader's analysis of the density", "program": "our DFT code", "known_error": "In our tests on over 100 crystals, our DFT code's and VASP's mean charges of an element differed by 0.01 e in the median, and by about 0.3 e at most, in perchlorates, where our DFT code's match a calculation with all the electrons."}, "notes": ["A Bader charge is not an oxidation state: in a salt it's usually smaller, and in an alloy it also counts how the atoms share the space.", "Our own script averages the atoms' charges, and gives any maximum of the density on a bond between two like atoms of a non-metal or metalloid to those atoms.", "Electrons between the atoms, as in an electride, count as an atom's unless the density has a maximum there.", "The values leave out spin–orbit coupling.", "The remaining notes are on the crystal's structure and ground state.", "r²SCAN puts the magnetic metals Cr, Fe and Co too low in energy beside many of their compounds, so one that has been made can seem unstable, most of all where that element is among its competing phases.", "r²SCAN can give a metal moments that are too large, or that the real one lacks, and can choose the wrong order."], "caution": "The crystal's structure or ground state is in some doubt; see the notes after the results.", "structure": {"cell": {"a": 5.308, "b": 3.771, "c": 7.939}, "sites": [["Co", "4c", 0.1257, 0.25, 0.0856], ["Ir", "4c", 0.1197, 0.25, 0.7507], ["Ir", "4c", 0.1341, 0.25, 0.4193]], "relaxed_in": "r²SCAN", "starting_structure": "a calculated one from the Alexandria database"}, "values": {"mean_charges_e": {"Co": 0.51, "Ir": -0.26}, "mean_basin_volumes_Å3": {"Co": 9.5, "Ir": 15.1}}, "ground_state": {"method": "r²SCAN", "program": "our DFT code", "energy_above_hull_meV_per_atom": 53, "magnetic_order": "antiferromagnetic"}, "notes_on_the_results": {"notes": ["The remaining notes are on the crystal's structure and ground state.", "Another structure of this formula, one from Alexandria in space group Immm, lies 6 meV per atom below the crystal.", "In its magnetic order, a distortion shifts atoms by up to 0.03 Å, which is averaged out in the structure that is given."]}, "run_times": {"this_property": ["Our DFT code, r²SCAN single point with Bader charges (24 atoms, 320 k-points, spin-polarised): 2.3 min on 16 vCPUs (Intel Xeon)."]}}